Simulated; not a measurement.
{"formula": "Y2Zn2GeSi", "space_group": "Pmmn", "property": "orbital make-up of the electronic states", "method": {"name": "r²SCAN, with Löwdin's projections of the states", "program": "our DFT code", "known_error": "In our tests on 61 crystals, our DFT code and VASP agreed within 0.05 eV on a centre and 1 point on a share nine times in ten, but another choice of orbitals often changes a share by 10 to 60% of itself, and typically moves a centre by 0.1 eV, or by 0.3 for an early metal's d and 0.7 for a metal's p."}, "notes": ["Our DFT code projects the states on free atoms' orbitals, made orthogonal by Löwdin's method, and our own script averages over energy, so counts and shares are approximate.", "A shell's centre is the mean energy of the middle 80% of its filled states, over all its element's atoms, and its marks are the means around their 10% and 90% points. Its count includes its share of the bonds, so a formally empty shell has one too.", "In our tests against measurement (in arXiv:1505.05245 and arXiv:2007.11150), r²SCAN put the d states of Zn and Cd 1.6 to 3.2 eV too high.", "Energies are from the Fermi level, and states are counted down to −17 eV. A shell may have gaps between its marks, so its centre is a mean and needn't be a level. Weight in a distant band can pull a mark far out, and the centre too.", "Densities of states are of both spins, and are converged to about 5%, except beside narrow peaks and in dips. Those at the Fermi level are averaged over about 0.1 eV, so beside a steep edge they take in its tail.", "The rest of the states lies in shells that aren't named, such as most elements' outer s, or in no orbital, as between the atoms. Most metals' empty p shells aren't projected on, so their neighbours' counts and shares take in part of that weight.", "The d shell of Y is wide enough to take in part of the neighbours' states, so its weight in the filled states and at the Fermi level can be too high."], "structure": {"origin_choice": 2, "cell": {"a": 4.108, "b": 8.148, "c": 7.121}, "sites": [["Y", "4e", 0.25, 0.5008, 0.2476], ["Zn", "2a", 0.25, 0.25, 0.9214], ["Zn", "2b", 0.25, 0.75, 0.5883], ["Ge", "2a", 0.25, 0.25, 0.5839], ["Si", "2b", 0.25, 0.75, 0.9174]], "relaxed_in": "r²SCAN", "starting_structure": "a calculated one, made by putting other elements into a structure from the Materials Project or the Crystallography Open Database and relaxing it with the learned potential PET-OMat"}, "values": {"filled_shells": {"Y 4d": {"electrons_per_atom": 2.3, "centre_eV": -2.21, "lower_mark_eV": -7.4, "upper_mark_eV": -0.2}, "Zn 3d": {"electrons_per_atom": 9.9, "centre_eV": -7.8, "lower_mark_eV": -8.2, "upper_mark_eV": -7.4}, "Ge 4s": {"electrons_per_atom": 1.4, "centre_eV": -9.2, "lower_mark_eV": -10.4, "upper_mark_eV": -4.9}, "Ge 4p": {"electrons_per_atom": 3.7, "centre_eV": -2.83, "lower_mark_eV": -6.1, "upper_mark_eV": -1.3}, "Si 3p": {"electrons_per_atom": 3.6, "centre_eV": -2.9, "lower_mark_eV": -6.2, "upper_mark_eV": -1.4}}, "states_at_the_fermi_level_per_eV_per_atom": 0.44, "mean_states_per_eV_per_atom_in_ranges_from_the_fermi_level": {"−1.5 to 0 eV": 0.37, "−0.3 to 0 eV": 0.51, "0 to 0.3 eV": 0.39, "0 to 1.5 eV": 0.24}, "shares_at_the_fermi_level_percent": {"Y 4d": 75, "Si 3p": 5, "Ge 4p": 4, "Zn 3d": 1, "the rest": 14}, "states_at_the_fermi_level_per_eV_per_atom_of_its_element": {"Y 4d": 0.99, "Zn 3d": 0.016, "Ge 4s": 0.003, "Ge 4p": 0.12, "Si 3p": 0.13}}, "ground_state": {"method": "r²SCAN", "program": "our DFT code", "energy_above_hull_meV_per_atom": 19, "magnetic_order": "none"}, "notes_on_the_results": {"notes": ["Within 1.5 eV of the Fermi level the density of states, per eV and atom and averaged over about 0.1 eV, is highest (0.68) at the lower end of that range. Within 1.5 eV of the Fermi level it is lowest (0.11) at +1.30 eV."]}, "run_times": {"this_property": ["Our DFT code, r²SCAN single point with density of states (12 atoms, 225 k-points, 1,152-point k-mesh for the density of states): 30 s on 16 vCPUs (AMD EPYC)."]}}